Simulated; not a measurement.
{"formula": "V3AlN", "space_group": "Cmcm", "property": "magnetic ground state among collinear orders", "method": {"name": "r²SCAN", "program": "dft", "known_error": "On metals of V to Ni other than oxides and halides in our tests, it told rightly whether a magnet has a net moment or is an antiferromagnet in 82 of 96, made strong magnets' net moments 14% too large on average, and gave moments to 13 of 22 that have no magnetic order. Its competing phases and elements may have used one too. Put on one zero, their energies agreed within 0.13 meV per atom in nine of ten, but about one magnetic run in fifty ended in another state."}, "notes": ["The moments are spins alone, and a site's is that within a sphere whose radius is about 0.4 of its atom's shortest bond.", "A label such as V1 counts that element's sites, in the structure's order.", "Plain r²SCAN's moments in the antiferromagnetic metals that we tested were about right where the measured ones are large, but 1 to 2 μB too high where those are about 2 μB or less. Plain r²SCAN also gives moments, small or large, to many metals that have no magnetic order."], "caution": "Some of these results are doubtful; see the notes after them.", "values": {"magnetic_order": "antiferromagnetic", "kind_of_order_is_decided_in_this_method": true, "net_moment_μB_per_formula_unit": 0.0, "list_of_orders": [{"order": "the ground state's order (spins opposed in all of the V1–V1 pairs at 4.02 Å)", "energy_meV_per_magnetic_atom": -4.1}, {"order": "no moments", "energy_meV_per_magnetic_atom": 0}]}, "structure": {"cell": {"a": 2.883, "b": 10.374, "c": 7.986}, "sites": [["V", "4c", 0, 0.0273, 0.25], ["V", "8f", 0, 0.3738, 0.0357], ["Al", "4c", 0, 0.7428, 0.25], ["N", "4a", 0, 0, 0]], "relaxed_in": "r²SCAN", "starting_structure": "a calculated one, made by putting other elements into a structure from the Materials Project or the Crystallography Open Database and relaxing it with the learned potential PET-OMat"}, "ground_state": {"method": "r²SCAN", "program": "dft", "energy_above_hull_meV_per_atom": 61}, "notes_on_the_results": {"notes": ["By their coarse meshes of k-points, the list's energies can be several meV off.", "Spins are parallel out to 2.88 Å, and opposed in all of the V1–V1 pairs at 4.03 Å and in all at 4.96 Å. The spins form alternating (001) layers, 4.0 Å apart. The pairs that N bridges at over 140° are V–N–V at 4.03 Å (180°), all opposed. DFT often gives a metal weak moments that the real one lacks, so this one's may not be real.", "This is the lowest state found from 11 collinear starts. The list's distances and energies, per magnetic atom, are from rougher runs with fewer k-points, on the structure relaxed from parallel spins. With the two compared states relaxed and with the full k-points, this state lies 5.1 meV per magnetic atom below the state without moments. The atoms that count as magnetic here are 1/3 of the V."]}}